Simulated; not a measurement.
{"formula": "RbZn(HSeO3)2Cl", "space_group": "P2/c", "property": "point defect", "of": {"defect": "Cl vacancy"}, "method": {"name": "HSE06 supercell at one k-point, with the atoms held where r²SCAN left them after a search in PBEsol, and corrected for its size", "program": "VASP 6.6.1, with our DFT code for the band gap and the permittivities, and pydefect 0.10.1 for the correction", "known_error": "Seven anion vacancies' levels were 0.5 eV from measured ones on average."}, "notes": ["Charges from +1 to −1 were calculated, in a supercell of 104 atoms whose images lie 12.3 Å apart. There, at one mean-value k-point, away from Γ, VASP relaxed five defect structures with PBEsol, and then, with r²SCAN, the best at each charge that the defect held. A relaxation stops, often at its first step in the second functional, once it is predicted to gain under 4 meV more in the first or 8 meV in the second, and that gain is counted. One that runs out of steps may have up to 50 meV left. The size correction (after Kumagai and Oba) uses a static permittivity of 4.5 to 8.0 by axis.", "Only the nearest neighbours are listed, so longer bonds may be left out.", "The remaining notes are on the crystal's structure and ground state.", "The gap in r²SCAN is typically 20 to 30% too narrow, by our tests."], "caution": "Some of these results are doubtful; see the notes after them.", "values": {"host_band_gap_eV": 5.9, "stable_charges": [1, -1], "further_charges_may_be_stable": true, "transition_levels": [{"charges": "+1/-1", "above_valence_band_eV": 4.31, "below_conduction_band_eV": 1.59}]}, "structure": {"cell": {"a": 6.426, "b": 6.157, "c": 10.733, "beta": 103.28}, "sites": [["Rb", "2e", 0, 0.1628, 0.25], ["Zn", "2f", 0.5, 0.5605, 0.25], ["H", "4g", 0.0687, 0.341, 0.589], ["Se", "4g", 0.2954, 0.311, 0.9886], ["Cl", "2f", 0.5, 0.9338, 0.25], ["O", "4g", 0.0326, 0.2155, 0.926], ["O", "4g", 0.2463, 0.4523, 0.1157], ["O", "4g", 0.3135, 0.491, 0.3835]], "relaxed_in": "r²SCAN", "starting_structure": "a measured one from the Crystallography Open Database"}, "ground_state": {"method": "r²SCAN", "program": "our DFT code", "energy_above_hull_meV_per_atom": 0, "magnetic_order": "none"}, "notes_on_the_results": {"notes": ["VASP then ran HSE06 on three of the defect's structures and on the perfect cell, with the atoms held. Those are the states that were stable in r²SCAN or might become so, and the hybrid hasn't tested any other charge. The valence-band top is the perfect cell's highest level, moved by r²SCAN's step from its k-point to the true top, and the gap of 5.9 eV is HSE06's by our DFT code.", "As the Fermi level rises through the gap, the defect's charge goes from +1 to −1. (+1/−1) lies 4.31 eV above the valence-band top and 1.59 eV below the conduction-band bottom. It takes more than one electron at once, but there the charge 0 lies 0.00 eV higher, so near that a negative U isn't shown.", "Counting from the valence-band top, the study from r²SCAN's energies, in the same gap, has (+1/0) at 4.18 eV; (0/−1) at 4.25 eV.", "At a charge of +1, one Zn atom nearby moves 1.1 Å away from the site, and then has 4 O at 1.98 to 2.06 Å and 1 Cl at 2.61 Å. At a charge of −1, one Zn atom nearby moves 1.1 Å towards the site, and then has 4 O at 2.55 to 2.90 Å and 2 H at 2.95 to 2.99 Å.", "HSE06 often makes so wide a gap too narrow, by a few tenths of an eV or, in the widest, by over 2 eV, so levels may lie further from one edge or both than is given, and one just inside the true gap may be missed."]}, "run_times": {"this_property": ["Our DFT code, r²SCAN single point (26 atoms, 24 k-points): 14 s on 4 vCPUs (Intel Xeon).", "Our DFT code, HSE06 single point with band energies (26 atoms, 12 k-points, bands at 1 k-point): 61 s on 16 vCPUs (Intel Xeon).", "Our DFT code, r²SCAN single point with band energies (26 atoms, 48 k-points, bands at 4 k-points): 13 s on 16 vCPUs (Intel Xeon).", "Our DFT code, r²SCAN DFPT Γ-point phonons, permittivity and Born charges with their ground state (26 atoms, 24 k-points, further k-points of its own for the field's response): 77 s on 16 vCPUs (Intel Xeon).", "pydefect, finite-size charge corrections, 6 runs: 2 to 4 s each on 4 vCPUs, summing to 17 s.", "Its runs, timed or not, include those on the perfect crystal, and the semilocal search for the defect's structures."]}}